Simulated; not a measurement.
{"formula": "NiPdF6", "space_group": "R-3", "property": "barrier to an ion's migration", "of": {"ion": "F", "charge": -1, "mechanism": "vacancy", "path": "the easiest"}, "method": {"name": "HSE06 in a supercell, on paths from nudged elastic bands in the learned potential PET-OMat", "program": "The DFT code, with UPET 0.3.1 and ASE 3.30 for the paths", "known_error": "In our tests on 21 barriers of charged defects in insulators, nearly all of them vacancies, HSE06 missed the measured one by 0.16 eV on average and was too low in 17, where r²SCAN missed by 0.13 eV; none of those tests was on a magnet."}, "notes": ["The barrier is the least energy, above the lowest form of one isolated vacancy, at which the hops that were found join into an endless path. The energy to make the vacancy, its binding to other defects, and zero-point motion are left out.", "The potential's own figures come from structures that the learned potential PET-OMat relaxed and DFT didn't. The potential was trained on PBE, and has no notion of charge.", "HSE06 samples the supercell's whole zone with one special k-point.", "The limiting hop is that of DFT's path, and needn't be the one that sets the potential's own barrier.", "The search follows a limited number of forms and hops, and can miss a lower path.", "Fixed settings of the search for hops, unless a run says otherwise: BFGS relaxes the defect's forms to 0.015 eV/Å or for 150 steps, whichever comes first. Each hop is first relaxed halfway along, in up to 5 of the roomiest ways past the atoms in between. Only hops that may bear on a barrier, and a few more, get a band, by one of those ways. Another way gets one only if its middle lies below that band's top, so a lower way can be missed. A band starts with 5 to 9 images between its ends, and has springs of 1 eV/Å² and the improved tangent. FIRE moves it to 0.3 eV/Å or for 25 steps, and then, with its top image climbing and looser limits for the others, to 0.04 eV/Å or for 80 steps. A band that passes a resting place is split there. A top image that hasn't settled is then moved on its own, by BFGS. A hop is given up if its ends relax to other places, if over 0.12 eV/Å is left on its top image, or if an atom jumps over 2.2 Å between images. In a larger cell BFGS relaxes each form and saddle to 0.01 eV/Å or for 110 steps, with a saddle kept from moving along its unstable mode, or along its band if none is found. It counts as lost there if its fastest atom's distance to one of its 4 nearest neighbours changes by over 0.3 Å. Any band still running 120 minutes into the search is stopped, and so is any relaxation at 180 minutes.", "Fixed settings of the denser bands in PET-OMat: up to 12 hops that still have no saddle, and may decide the easiest path or the barrier that was asked for, get such bands from two starts, and keep the lower. Those have 7 to 35 images between their ends, whatever number the run has set, and springs of 5 eV/Å². FIRE moves them whole for up to 250 steps, and only then do their top images climb, by BFGS. They are given up 220 minutes into the search, and in this potential the search's other two limits on time are 180 minutes longer than usual.", "Fixed settings of DFT's correction of a hop: it takes up to 10 quasi-Newton steps, which start from the potential's force constants and move no atom over 0.2 Å. They end once the next is predicted to change the energy by under 0.02 eV, or 0.06 after the last that is allowed, and that change is added. A saddle whose first forces reach 0.15 eV/Å (rms) is also tested by a step off it, if any step is left. HSE06 takes its own such steps after the semilocal functional's, from that one's geometry and force constants wherever it has settled the cell.", "The remaining notes are on the crystal's structure and ground state.", "In our tests on five chlorides and bromides, the gap in r²SCAN with a U was up to 1.5 eV too narrow. We have tested no fluoride, whose gap may be several eV too narrow.", "r²SCAN+U can choose the wrong magnetic order, or give one to a crystal that really has none."], "caution": "Some of these results are doubtful; see the notes after them.", "structure": {"cell": {"a": 4.897, "c": 13.543}, "sites": [["Ni", "3a", 0, 0, 0], ["Pd", "3b", 0, 0, 0.5], ["F", "18f", -0.0077, 0.3449, 0.751]], "relaxed_in": "r²SCAN+U (U = 2.4 eV on Ni)", "starting_structure": "a calculated one from the Materials Cloud three-dimensional crystals database, as copied in the data set Massive Atomic Diversity"}, "values": {"barrier_eV": 1.08, "path_crosses_the_crystal": "in the ab plane", "hops_calculated_in_DFT": [{"between": "two F sites", "length_Å": 2.71, "direction": "along ⟨1 −1 0⟩", "saddle_above_the_lowest_form_eV": 0.86}, {"between": "two F sites", "length_Å": 2.73, "direction": "along ⟨201⟩", "saddle_above_the_lowest_form_eV": 1.01}, {"between": "two F sites", "length_Å": 2.85, "saddle_above_the_lowest_form_eV": 1.08}, {"between": "two F sites", "length_Å": 2.81, "direction": "along ⟨1 −1 0⟩", "saddle_above_the_lowest_form_eV": 1.11}], "neighbours_of_the_moving_ion": {"at_the_limiting_saddle": "2 Pd at 2.23 Å and 2 Ni at 2.85 Å", "nearest_other_atom_there": "F at 2.53 Å", "nearest_Pd_there_had_they_not_moved": "2.45 Å", "nearest_Pd_when_it_is_on_its_lattice_site": "1 at 1.92 Å"}, "by_the_learned_potential_alone": {"barrier_without_size_correction_eV": 1.08, "energies_along_the_limiting_hop_without_size_correction_eV": [0.0, 0.15, 0.66, 1.14, 0.7, 0.17, 0.01], "limiting_hop_bows_by_Å": 0.0}}, "ground_state": {"method": "r²SCAN+U", "program": "dft", "energy_above_hull_meV_per_atom": 0, "magnetic_order": "ferromagnetic"}, "notes_on_the_results": {"notes": ["The supercell has 64 atoms and repeats every 9.8 Å, with the crystal's lattice held. The vacancy is made by removing F⁻, against a uniform background charge, so no polaron goes with it. The lattice is r²SCAN+U's, and HSE06's own could give another barrier. The potential has no notion of charge, so its own energies may be those of another charge.", "The barrier isn't corrected for the strain between the defect and its periodic copies, which is often worth 0.1 eV. The potential's correction, from a cell of 256 atoms (14.5 Å), wasn't applied, since its energies shift there against each other by up to 0.10 eV, which for an anion's vacancy may come from a change of its charge in the potential, and not from strain. With the larger cell's energies, the potential's own barrier would go from 1.08 to 1.00 eV. No elastic band was run there, and its forms and saddles were only relaxed again, so one of them may have turned into another.", "For comparison, r²SCAN+U by the DFT code puts the limiting saddle 1.07 eV above the same form of the vacancy, in the same supercell, where HSE06 has 1.08.", "The supercell's net moment is 16.0 μB with the vacancy at rest, and 16.0 at the saddle. Each was started from one pattern of spins, and other states of the spins or orbitals, which weren't searched, could shift the barrier.", "On the vacancy as r²SCAN+U had relaxed it, HSE06 found forces of 0.48 eV/Å (rms), and took 3 steps, which moved atoms by up to 0.07 Å. On the saddle as r²SCAN+U had relaxed it, HSE06 found forces of 0.45 eV/Å (rms), and took 1 step, which moved atoms by up to 0.07 Å.", "Of 11 candidate hops, the potential has a finished band for 9. With no correction for the cell's size, it has the limiting hop's top at 1.14 eV. The lowest hops that this calculation left to the potential are one of 2.82 Å, with its top at 1.31 eV; one of 2.80 Å along ⟨2 0 −1⟩, at 1.37 eV; one of 2.96 Å along ⟨1 −1 0⟩, at 1.49 eV. Those with no finished band include one of 3.85 Å, whose roughly relaxed middle lies at 3.45 eV.", "HSE06's barrier was sought only for the easiest path. In the semilocal functional, the easiest path takes 1.06 eV, and joining hops into one network in all three directions takes 1.37 eV with a size correction, by a calculation that rests partly on structures which only the potential relaxed.", "To the potential this lattice is squeezed, with a mean pressure of 3.1 GPa, which can shift its own values. PET-OMat learned the oxides and fluorides of Ni with a Hubbard U. PET-OMat takes no spins as input, and learned mostly from parallel ones.", "In the supercell the potential has 1.08 eV for the saddle that limits its own easiest path, and on the same structures, with no atom moved, a second potential, MACE-MPA-0, has 0.99 eV."]}, "run_times": {"this_property": ["PBEsol+U single point (8 atoms, 3×3×3 k-mesh, spin-polarised): 4 s on 4 vCPUs (AMD EPYC).", "HSE06 single point, 20 runs (spin-polarised): from 16 s (8 atoms, 4×4×4 k-mesh) to 2.5 min (63 atoms, 1 k-point, charged cell) on 16 vCPUs, summing to 30 min.", "r²SCAN+U single point, 17 runs (spin-polarised): from 9 s (8 atoms, 4×4×4 k-mesh) to 53 s (63 atoms, 1 k-point, charged cell) on 4 vCPUs (AMD EPYC), summing to 12 min.", "The learned potential PET-OMat, relaxations and nudged elastic bands for a vacancy's hops, then single points of the smaller cell in MACE-MPA-0 (63 atoms, at least 9 paths, minima and saddles relaxed again with 255 atoms): 11 min on 16 vCPUs (Intel Xeon).", "The learned potential PET-OMat, finite-difference Hessian to precondition DFT's steps, 5 runs (63 atoms): 36 to 42 s each on 4 vCPUs (AMD EPYC), summing to 3.3 min.", "r²SCAN+U single point, 3 runs (63 atoms, 1 k-point, spin-polarised, charged cell): 57 to 59 s each on 4 vCPUs (AMD EPYC), summing to 2.9 min.", "Together these used 12 vCPU-hours."]}}